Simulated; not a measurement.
{"formula": "Ba3Ni6V2O8(AsO4)4", "space_group": "P1", "property": "effective masses", "method": {"name": "r²SCAN+U without spin–orbit coupling or phonons, as the bare bands' conductivity masses, averaged over each edge's carriers at 300 K", "program": "The DFT code and BoltzTraP2 26.3.1"}, "notes": ["A carrier's mass is the harmonic mean over directions.", "The distance to the next band is the least at one k-point, among the states within 0.1 eV of the edge.", "A density-of-states mass is that of one band with both spins which would hold as many carriers.", "The moments are held in their order, which a real crystal may have lost at 300 K. Another order, even of nearly the same energy, can halve or double a heavy mass.", "Values are capped at 50 mₑ. A heavier mass is only rough, and the interpolation's noise can make it far too light.", "The calculated cell is nearly 3 copies of a smaller one. That folds the bands, so the next band can be the same one, brought from another wavevector.", "These masses can depend strongly on the U, and with the same U two codes differed by a quarter in one of our tests. Real carriers in such a crystal may hop as small polarons, which are left out.", "The remaining notes are on the crystal's structure and ground state.", "In our tests on oxides of divalent Mn or Ni, the gap in r²SCAN with a U was mostly too narrow, by up to 1.8 eV.", "r²SCAN+U can choose the wrong magnetic order, or give one to a crystal that really has none."], "caution": "Some of these results are doubtful; see the notes after them.", "structure": {"cell": {"a": 4.981, "b": 8.28, "c": 13.18, "alpha": 76.86, "beta": 79.1, "gamma": 72.5}, "sites": [["Ba", "1a", 0, 0, 0], ["Ba", "1a", 0.335, 0.0028, 0.3338], ["Ba", "1a", 0.6677, 0.0025, 0.6681], ["Ni", "1a", 0.1126, 0.5033, 0.2781], ["Ni", "1a", 0.2296, 0.4915, 0.0569], ["Ni", "1a", 0.4452, 0.5051, 0.6119], ["Ni", "1a", 0.5628, 0.4894, 0.3912], ["Ni", "1a", 0.7736, 0.5074, 0.9441], ["Ni", "1a", 0.8911, 0.4927, 0.724], ["V", "1a", 0.1015, 0.2769, 0.526], ["V", "1a", 0.7688, 0.2771, 0.1917], ["As", "1a", 0.2344, 0.7227, 0.809], ["As", "1a", 0.4316, 0.2784, 0.859], ["As", "1a", 0.5711, 0.7199, 0.1436], ["As", "1a", 0.9051, 0.7201, 0.4762], ["O", "1a", 0.0355, 0.6525, 0.5945], ["O", "1a", 0.0703, 0.3435, 0.1874], ["O", "1a", 0.1398, 0.9367, 0.7846], ["O", "1a", 0.16, 0.6515, 0.3768], ["O", "1a", 0.1763, 0.3463, 0.9585], ["O", "1a", 0.1967, 0.0629, 0.5496], ["O", "1a", 0.2762, 0.6521, 0.1475], ["O", "1a", 0.2995, 0.3454, 0.7411], ["O", "1a", 0.3646, 0.6559, 0.9273], ["O", "1a", 0.4022, 0.3436, 0.5227], ["O", "1a", 0.4755, 0.934, 0.1208], ["O", "1a", 0.4895, 0.6548, 0.7094], ["O", "1a", 0.5115, 0.3432, 0.2938], ["O", "1a", 0.5272, 0.0645, 0.883], ["O", "1a", 0.61, 0.6522, 0.4806], ["O", "1a", 0.6371, 0.3447, 0.0717], ["O", "1a", 0.7032, 0.6508, 0.2615], ["O", "1a", 0.727, 0.3462, 0.8543], ["O", "1a", 0.8102, 0.9344, 0.452], ["O", "1a", 0.8251, 0.653, 0.0433], ["O", "1a", 0.8434, 0.3438, 0.6277], ["O", "1a", 0.8635, 0.0631, 0.2153], ["O", "1a", 0.9388, 0.6552, 0.8135], ["O", "1a", 0.9704, 0.3432, 0.4059]], "relaxed_in": "r²SCAN+U (U = 2.4 eV on Ni and 1 eV on V)", "starting_structure": "a calculated one from the Materials Project"}, "values": {"electron_mass_mₑ": "over 50", "electron_masses_by_direction_mₑ": {"along a": 23, "at 10° from the normal to the ac plane": "over 50", "normal to the ab plane": "over 50"}, "electron_density_of_states_mass_mₑ": 14, "effective_density_of_conduction_states_at_300_K_per_cm3": 1.3e+21, "distance_to_the_next_conduction_band_of_its_spin_eV": 0.05, "distance_to_the_conduction_bottom_of_the_other_spin_eV": 0.03, "hole_mass_mₑ": 5.4, "hole_masses_by_direction_mₑ": {"along a": 3.4, "at 10° from the normal to the ab plane": 4.0, "normal to the ac plane": "over 50"}, "hole_density_of_states_mass_mₑ": 8.7, "effective_density_of_valence_states_at_300_K_per_cm3": 6.4e+20, "distance_to_the_next_valence_band_of_its_spin_eV": 0.01, "distance_to_the_valence_top_of_the_other_spin_eV": 0.01}, "ground_state": {"method": "r²SCAN+U", "program": "dft", "energy_above_hull_meV_per_atom": 0, "magnetic_order": "ferrimagnetic"}, "notes_on_the_results": {"notes": ["Electrons: 23.4 mₑ along a, 280 at 10° from the normal to the ac plane and 1100 normal to the ab plane, with a harmonic mean of 64. Their density-of-states mass, that of one band with both spins which would hold as many carriers as all their valleys do, is 13.6 mₑ. At the edge's own wavevector, the next band of its spin lies 0.07 eV higher. Among the states within 0.1 eV of the edge, that vertical distance falls to about 0.05 eV. The other spin's edge lies about 0.03 eV higher.", "Holes: 3.39 mₑ along a, 3.96 at 10° from the normal to the ab plane and 140 normal to the ac plane, with a harmonic mean of 5.41. Their density-of-states mass, that of one band with both spins which would hold as many carriers as all their valleys do, is 8.68 mₑ. At the edge's own wavevector, the next band of its spin lies 0.19 eV lower. Among the states within 0.1 eV of the edge, that vertical distance falls to about 0.01 eV. The other spin's edge lies about 0.01 eV lower.", "The remaining notes are on the crystal's structure and ground state.", "Its opposed Ni moments are equal, as in an antiferromagnet, and it counts as ferrimagnetic only because no symmetry relates their sites."], "on_the_method": {"known_error": "We have no test on magnets or on bands as narrow as its electrons' and holes', whose masses depend strongly on the functional and the U, and whose real carriers often hop as small polarons."}}, "run_times": {"this_property": ["r²SCAN+U single point with band energies, 9 runs (39 atoms, 112 k-points, spin-polarised): from 2.4 min (bands at 2 k-points) to 7.7 min (bands at 160 k-points) on 16 vCPUs (AMD EPYC), summing to 47 min.", "BoltzTraP2, band interpolation and Boltzmann transport (39 atoms, 20 bands, 358 irreducible k-points): 10 s on 4 vCPUs (AMD EPYC).", "Together these used 13 vCPU-hours."]}}